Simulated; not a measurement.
{"formula": "Y5SnSe5", "space_group": "C2/m", "property": "optical response and colour of a metal", "method": {"name": "r²SCAN+rVV10", "program": "dft", "known_error": "In our tests on 21 metals, its reflectance near 633 nm missed the measured one by 4 percentage points in the median, but by 19 to 28 in copper, TiN and AuAl₂, and in an earlier test by 38 in VN."}, "notes": ["The spectrum is that of independent particles, without local fields or spin–orbit coupling. The free electrons' damping isn't calculated, but taken as 0.1 eV. The transitions between bands are smeared by 0.1 eV, and their lifetimes, which would smooth peaks and dips, are left out.", "A reflectance is a flat surface's at normal incidence, and the colour is that of its mirror reflection in daylight. They and ε are means over polarisations. The film is free-standing and has that mean ε, and the sunlight is AM1.5G. The sphere is far smaller than the wavelength, and a value for a range is a mean over photon energy. The dip is the lowest clear local minimum from 390 to 750 nm, and its place is only rough.", "The lowest plasmon is taken as the first energy at which ε₁ rises through zero with an ε₂ under 2, or under 5 if that zero is sharp. The strongest peak of energy loss can lie far higher."], "values": {"unscreened_plasma_energy_of_free_electrons_eV": 2.81, "least_unscreened_plasma_energy_over_polarisations_eV": 2.51, "polarisation_of_plasmon_and_onset": "in the direction in which the crystal conducts best", "lowest_plasmon_eV": 1.0, "interband_onset_eV": null, "width_of_clear_window_above_plasmon_eV": 0.17, "reflectance_percent": {"450 nm": 26, "550 nm": 24, "633 nm": 28, "650 nm": 29}, "permittivity_at_633_nm": {"ε1": 5.1, "ε2": 6.2}, "dip_in_reflectance": {"wavelength_nm": 520, "reflectance_percent": 23}, "interband_ε2": {"0.5 eV": 4.3, "0.75 eV": 3.1, "1 eV": 2.7, "1.25 eV": 2.2, "1.5 eV": 4.7, "2 eV": 5.8, "3 eV": 5.2, "5 eV": 6.6}, "colour_CIELAB": {"L*": 57, "a*": 5, "b*": -1, "C*": 5}, "sunlight_absorbed_by_an_opaque_piece_percent": 70, "daylight_through_a_10_nm_film_percent": 60, "width_of_hyperbolic_range_eV": 0.0, "absorption_of_a_small_sphere_in_water_um2_per_um3": {"400 to 700 nm": 11, "700 to 1350 nm": 6.9}, "mean_interband_ε2_from_800_to_2500_nm": 3.0}, "structure": {"cell": {"a": 13.015, "b": 5.829, "c": 8.25, "beta": 108.36}, "sites": [["Y", "2a", 0, 0, 0], ["Y", "4i", 0.3329, 0, 0.6595], ["Y", "4i", 0.3358, 0, 0.1769], ["Sn", "2b", 0, 0.5, 0], ["Se", "2d", 0, 0.5, 0.5], ["Se", "4i", 0.1671, 0, 0.3349], ["Se", "4i", 0.1709, 0, 0.8378]], "relaxed_in": "r²SCAN+rVV10", "starting_structure": "a calculated one from the Alexandria database"}, "ground_state": {"method": "r²SCAN+rVV10", "program": "dft", "energy_above_hull_meV_per_atom": 11, "magnetic_order": "none"}, "notes_on_the_results": {"notes": ["The free electrons' plasma energy is 2.81 eV (3.1 along b, 2.8 at 42° from c and 2.5 at 24° from a). The plasmon is given for light polarised in the direction in which the crystal conducts best. With the transitions between bands, the lowest plasmon lies at 1.00 eV, where that polarisation's ε₁ rises through zero and ε₂, with the free electrons' part, is 1.5.", "Up to 8 eV, the mean ε₂ of the transitions between bands has local peaks of 6.6 at 1.8 eV and 7.9 at 4.0 eV. For light polarised in the direction in which the crystal conducts best, the ε₂ of the transitions between bands is already over 1 at 0.3 eV, the lowest energy that is looked at, so no onset is given. But it falls under 1 higher up. Counting only energies below 5 eV, it stays there longest from 0.79 eV, and that stretch ends at 1.17 eV. It stays under 1 from the plasmon up to 1.17 eV, which is a clear window of 0.17 eV.", "At 633 nm, depending on the polarisation, the reflectance runs from 24 to 32%, a contrast of 8 points.", "Between 0.5 and 5 eV, a small sphere of it in water absorbs with its most prominent peak at 0.89 eV, where its cross-section for each volume is 28 μm² per μm³ and ε is −3.2 + 2.0i for the polarisation that absorbs most. By 5 eV that cross-section has risen further, to 39. The sphere's plasmon needs ε₁ near −3.5 and a small ε₂.", "From 6.71 eV to 7.64 eV, ε₁ is negative for one polarisation and positive for another, and that is the widest of several such stretches. But to count as hyperbolic it has to be larger in size than ε₂ in both, and no such range is 0.05 eV wide. Within that stretch it comes nearest at 6.93 eV, where ε is −0.78 + 6.5i at 33° from c and 0.94 + 7.6i at 51° from a."]}, "run_times": {"this_property": ["r²SCAN+rVV10 single point with independent-particle optics (11 atoms, 240 k-points, 183 bands, k·p interpolation between the k-points): 72 s on 16 vCPUs (AMD EPYC)."]}}